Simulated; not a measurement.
{"formula": "CeIr2Sn2", "space_group": "P4/nmm", "property": "Mössbauer parameters", "of": {"nucleus": "119Sn"}, "method": {"name": "r²SCAN", "program": "dft", "known_error": "In our tests its isomer shifts missed 27 measured ones by 0.12 mm/s on average, and its splittings were typically a quarter off, and too large for tin(II)."}, "notes": ["The parameters are for atoms at rest. Velocities are for the γ ray of 23.87 keV. The splitting has the sign of eQVzz, for the excited level's tabulated quadrupole moment Q of −132 mb (Stone, IAEA, INDC(NDS)-0833, 2021). A site's number counts its element's sites in the structure's order.", "The hyperfine field rests on the calculated magnetic order, leaves out its orbital and dipolar parts, and isn't given as a value. At Sb in Pd₂MnSb it was 15% too large (Phys. Rev. C 13, OSTI 7362589).", "The isomer shift is against CaSnO₃ or SnO₂, from the density at the nucleus by a straight line that is fitted to the measured shifts of 27 sites. How well it ranks similar crystals hasn't been tested.", "Spin–orbit coupling is left out, which can move the gradients at and beside Ce, Ir and Sn. In our tests it moved some heavy elements' by next to nothing, and Bi's in Bi₂Se₃ by over half.", "The gradients are those of the magnetic state, whose order, uneven filling of the orbitals or slight distortion can give a site a gradient or an asymmetry that the structure's symmetry forbids.", "The remaining notes are on the crystal's structure and ground state.", "r²SCAN leaves the 4f electron of trivalent Ce at the Fermi level, which can make an insulator a metal. A partly filled 4f shell has several states in r²SCAN, and a calculation can end in one that is up to 0.1 eV per atom above the lowest.", "r²SCAN can give a metal moments that are too large, or that the real one lacks, and can choose the wrong order."], "caution": "The crystal's structure or ground state is in some doubt; see the notes after the results.", "structure": {"origin_choice": 2, "cell": {"a": 4.457, "c": 10.874}, "sites": [["Ce", "2c", 0.25, 0.25, 0.2494], ["Ir", "2a", 0.75, 0.25, 0], ["Ir", "2c", 0.25, 0.25, 0.6335], ["Sn", "2b", 0.75, 0.25, 0.5], ["Sn", "2c", 0.25, 0.25, 0.8701]], "relaxed_in": "r²SCAN", "starting_structure": "a calculated one from the Materials Project"}, "values": {"sites": {"Sn1": {"isomer_shift_mm_per_s": 1.52, "quadrupole_splitting_mm_per_s": 0.59, "Vzz_1e21_V_per_m2": -7.15, "asymmetry": 0.01, "Vzz_axis": "along c", "contact_hyperfine_field_T": null}, "Sn2": {"isomer_shift_mm_per_s": 1.47, "quadrupole_splitting_mm_per_s": 0.67, "Vzz_1e21_V_per_m2": -8.1, "asymmetry": 0.01, "Vzz_axis": "along c (towards a neighbouring Ir)", "contact_hyperfine_field_T": null}}, "mean_isomer_shift_mm_per_s": 1.5}, "ground_state": {"method": "r²SCAN", "program": "dft", "energy_above_hull_meV_per_atom": 29, "magnetic_order": "antiferromagnetic", "kind_of_order_is_decided_in_this_method": false}, "notes_on_the_results": {"notes": ["At Sn1 the calculation gives a contact hyperfine field of size 0.0 to 3.0 T.", "At Sn2 the calculation gives a contact hyperfine field of size 1.6 T.", "By Löwdin's projections, Sn1's valence shell holds 1.32 s and 2.74 p electrons, of which the p orbital along the axis of Vzz holds 1.00 electrons, and the two across it 0.87 each on average; Sn2's valence shell holds 1.35 s and 2.86 p electrons, of which the p orbital along the axis of Vzz holds 0.98 electrons, and the two across it 0.94 each on average. These counts move charge from anions to cations, so they compare only between sites with like neighbours, and to about 0.03 electron. In our tests an imbalance of under 0.2 electron followed the gradient poorly. In a few test crystals an s electron was worth about +3.6 mm/s of shift, and a p electron −0.4.", "The remaining notes are on the crystal's structure and ground state.", "The magnetic order is undecided, since the lowest states are too close to rank with confidence."]}, "run_times": {"this_property": ["r²SCAN single point with electric field gradients, 2 runs (40 atoms, spin-polarised): 6.6 min (60 k-points) and 13 min (112 k-points) on 16 vCPUs (AMD EPYC).", "r²SCAN single point (40 atoms, 96 k-points, spin-polarised): 9.0 min on 16 vCPUs (AMD EPYC).", "Together these used 7.6 vCPU-hours."]}}